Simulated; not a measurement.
{"formula": "Y2CuO4", "space_group": "I4/mmm", "property": "magnetic ordering temperature, exchange couplings and magnons", "method": {"name": "r²SCAN linear response, with a classical Monte Carlo", "program": "The DFT code and UppASD 6.0.2"}, "notes": ["The spins are turned slightly, with all the electrons free to relax, and the energy is mapped on E = −Σ J e·e over pairs of unit vectors, so a positive J favours parallel spins.", "The response leaves out the U with which the crystal was relaxed.", "The Curie–Weiss temperature is much rougher than an ordering temperature, and can have the wrong sign where couplings compete.", "A coupling's neighbours are the number of such pairs that an atom of its first site has, on average.", "With the same couplings, quantum spins S would have mean-field and Curie–Weiss temperatures (S + 1)/S times as large as these classical ones.", "The remaining notes are on the crystal's structure and ground state.", "In our tests on ten oxides and oxychlorides of divalent Cu, the gap in r²SCAN with a U missed measured ones by 0.4 eV on average, and was from 1.0 too narrow to 0.4 too wide.", "r²SCAN+U can choose the wrong magnetic order, or give one to a crystal that really has none."], "caution": "Some of these results are doubtful; see the notes after them.", "structure": {"cell": {"a": 3.854, "c": 11.607}, "sites": [["Y", "4e", 0, 0, 0.3488], ["Cu", "2a", 0, 0, 0], ["O", "4c", 0, 0.5, 0], ["O", "4d", 0, 0.5, 0.25]], "relaxed_in": "r²SCAN+U (U = 3 eV on Cu)", "starting_structure": "a calculated one from the Open Quantum Materials Database"}, "values": {"neel_temperature_K": 194, "mean_field_temperature_K": 415, "curie_weiss_temperature_K": -345, "model_keeps_the_order": true, "magnon_bandwidth_meV": 540, "fastest_magnon_speed_km_per_s": 160, "mean_spins_with_what_they_induce_μB": {"Cu": 0.61}, "chief_couplings": [{"pair": "Cu–Cu", "distance_Å": 3.85, "neighbours": 4, "spins": "opposed", "J_meV": -21.6}, {"pair": "Cu–Cu", "distance_Å": 5.45, "neighbours": 4, "spins": "parallel", "J_meV": 8.3}, {"pair": "Cu–Cu", "distance_Å": 7.71, "neighbours": 4, "spins": "parallel", "J_meV": -7.4}, {"pair": "Cu–Cu", "distance_Å": 8.62, "neighbours": 8, "spins": "opposed", "J_meV": -1.7}, {"pair": "Cu–Cu", "distance_Å": 10.9, "neighbours": 4, "spins": "parallel", "J_meV": 2.9}]}, "ground_state": {"method": "r²SCAN+U", "program": "dft", "energy_above_hull_meV_per_atom": 37, "magnetic_order": "antiferromagnetic"}, "notes_on_the_results": {"notes": ["In this calculation it is an insulator, with a gap of 0.46 eV. That is judged on a k-mesh, between whose points so narrow a gap may close.", "All of one atom's couplings add up to: Cu +107 meV. In such a sum each counts as positive where it favours this order. The model fades them out between 7 and 14 Å, and each sum is of the faded ones, though the chief couplings are given whole. In the model, parallel spins lie 98 meV per spin above this order, with the structure held.", "This order isn't quite stable in the model, but cooling it in UppASD finds nothing that is lower by a thousandth of its energy.", "In one direction its order has next to no stiffness, since its layers or chains are hardly coupled or since couplings cancel, and a lone layer or chain of such spins never quite orders. So the Monte Carlo's figure is only an estimate: the temperature at which the order spreads across the finite sample that was simulated, or across one of its layers. Whether and where the real crystal orders would depend on its anisotropy and on quantum fluctuations, which are left out.", "The magnons are from linear spin-wave theory without anisotropy. The long waves' speed in the slowest direction couldn't be settled. The highest magnons lie above this calculation's gap of about 0.46 eV, though the theory assumes that they lie far below the electrons' own excitations. So their bandwidth may be far too high.", "The response is on a k-mesh of 162 points, with a smearing of 0.05 eV.", "On Cu, r²SCAN's magnons are probably too high, as Sr₂CuO₂Cl₂'s are by nearly half.", "The remaining notes are on the crystal's structure and ground state.", "Another structure of this formula, one from the Materials Project in space group Cmce, lies 14 meV per atom below the crystal."]}, "run_times": {"this_property": ["r²SCAN single point (14 atoms, 96 k-points, spin-polarised, light settings): 17 s on 4 vCPUs (AMD EPYC).", "r²SCAN single point with exchange couplings (14 atoms, 162 k-points, spin-polarised): 2.9 min on 16 vCPUs (Intel Xeon).", "UppASD, classical Heisenberg Monte Carlo temperature scan with the model's ground state and spin waves (2 spins and 134 couplings per cell, supercells of some thousands of spins): 2.9 min on 2 vCPUs (AMD EPYC).", "Together these used 53 vCPU-minutes."]}}